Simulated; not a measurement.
{"formula": "VS4At", "space_group": "P-1", "property": "band gap", "method": {"name": "HSE06, without phonons or spin–orbit coupling", "program": "dft", "known_error": "In our tests HSE06 left no gap in two magnets that are measured to have one of about 1 eV or more."}, "notes": ["The calculation keeps the crystal's symmetry, so it could miss a gap that needs orbitals or charges to order, or atoms to pair.", "The remaining notes are on the crystal's structure and ground state.", "Nearly all the compounds of At from which the hull is built are copies of like elements' compounds, so a missing competing phase is likelier than usual.", "Spin–orbit coupling, left out unless a result names it, is strong in At. In our r²SCAN tests it raised four astatides' formation energies by 0.2 eV per At atom, lowered KAtF₄'s by as much, and narrowed the astatides' gaps by up to 0.9 eV.", "Without a U, r²SCAN+rVV10 can turn an insulating sulfide or selenide with moments into a metal, as r²SCAN did GaV₄S₈ in our tests, though most such metals had no gap in HSE06 either.", "r²SCAN+rVV10 can give a metal moments that are too large, or that the real one lacks, and can choose the wrong order."], "values": {"band_gap_eV": 0.0, "sizes_of_the_largest_moments_within_atomic_spheres_μB": {"V": 1.12}}, "structure": {"cell": {"a": 6.1, "b": 6.782, "c": 8.003, "alpha": 97.91, "beta": 102.39, "gamma": 100.49}, "sites": [["V", "2i", 0.2505, 0.0005, 0.4994], ["S", "2i", 0.0153, 0.8358, 0.6682], ["S", "2i", 0.0828, 0.2831, 0.591], ["S", "2i", 0.423, 0.9625, 0.2529], ["S", "2i", 0.475, 0.7589, 0.5877], ["At", "2i", 0.2515, 0.4624, 0.0314]], "relaxed_in": "r²SCAN+rVV10", "starting_structure": "a guess, made by putting other elements into another crystal's structure, with its cell estimated from like compounds, by learned potentials and a fit to DFT's volumes"}, "ground_state": {"method": "r²SCAN+rVV10", "program": "dft", "energy_above_hull_meV_per_atom": 24, "band_gap_eV": 0.0, "band_gap_with_spin_orbit_eV": 0.0, "magnetic_order": "antiferromagnetic"}, "notes_on_the_results": {"notes": ["The valence and conduction bands overlap, by at least 0.04 eV.", "The remaining notes are on the crystal's structure and ground state.", "Spin–orbit coupling takes the ground state's density of states at the Fermi level from 0.23 to 0.18 per eV per atom."]}, "run_times": {"this_property": ["HSE06 single point with band energies, 2 runs (12 atoms, 60 k-points, bands at 9 k-points, spin-polarised): 1.9 to 2.3 min each on 32 vCPUs (Intel Xeon).", "PBEsol+U single point, 2 runs (12 atoms, 12 k-points, spin-polarised): 39 to 49 s each on 4 vCPUs (Intel Xeon).", "PBEsol+U search for the lowest filling of the orbitals (12 atoms, 12 k-points, spin-polarised, light settings): 26 s on 4 vCPUs (Intel Xeon).", "Together these used 2.4 vCPU-hours."]}}